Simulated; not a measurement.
{"material": "HfO2 with Al on 12.5% of the cation sites and Ta on 12.5% of the cation sites, stress-free", "wanted": "its permittivity, stiffness and piezoelectric constants", "series": ["Fluorite oxides with 4 Al on cation sites and 4 Ta on cation sites, in a cell of 32 formula units, stress-free: the host changes", "HfO2 with n Al on cation sites and n Ta on cation sites, in a cell of 32 formula units, stress-free: the number n changes", "HfO2 with 4 X on cation sites and 4 Ta on cation sites, in a cell of 32 formula units, stress-free: the element X changes"], "method": "Plane-wave PAW DFT in our DFT code, at 0 K, in a neutral periodic cell of 32 formula units, Hf24Al4Ta4O64, with a smooth cutoff centred at 570 eV (510 in HSE06). Structures were searched with the learned potential PET-MAD, and relaxed on the forces of r²SCAN+rVV10. The cations are in one fixed quasi-random arrangement. The search for the tetragonal phase leans against forms in which Hf and Zr lose their eighth bond, so such a form can lie lower. The cell's edges are relaxed and its angles held, but for the monoclinic one. Values in r²SCAN, PBEsol, LDA and HSE06 are each relaxed again in that functional, on its own lattice. Gaps are between the last filled and the first empty level on four k-points that include Γ, after a search for lower electronic states. Optical permittivities and Born charges are by perturbation theory, on k-points that our DFT code refines. The ions' harmonic response, the stiffness and the Berry phases are by finite differences on the k-point (¼, ¼, ¼), and in HSE06 on those four points.", "definitions": "Permittivities are relative and at fixed strain, stiffnesses are at fixed field, and piezoelectric constants are the proper ones. All are those of one domain, with no part from moving walls, hopping defects or a change of phase. Axes 1, 2 and 3 are x, y and z, which lie along or near each cell's a, b and c. In the polar phase a is the long axis, and c points along the polarisation as counted from the fluorite structure. The tetragonal phase has a cell like the fluorite's, and its fourfold axis is that of its largest shift, which is usually a. d33f is along c, with the plane across it clamped. A mean is a third of the trace. The effective polar frequency is that at which one vibration with all the Born charges' strength would give the ions' part of the permittivity. The shifts are means along axis 3, for a field or a strain along it, and linearity is tested only there. Coordinations are Hoppe's effective ones.", "known_errors": ["Mean errors of r²SCAN+rVV10 against measurements at room temperature, with marks that were set beforehand: monoclinic and polar fluorites' static permittivity, 17% on 4 values (mark 25%); bulk yttria-stabilised zirconia's static permittivity, 21% on 4 values (mark 20%) and 44% on 1 change with doping, which misses; doped tetragonal and cubic films' static permittivity, 41% on 6 values (mark 25%), which misses; yttria-stabilised zirconia's optical permittivity, 9% on 1 value (mark 10%).", "For HfO2 and its alloys alone, the sizes were off by these amounts: static permittivity −31 to +145% (8 values).", "For ZrO2 and its alloys alone, the sizes were off by these amounts: static permittivity −11 to +27% (6 values); optical permittivity +9% (1 value).", "Laboratories differ by up to about half on these permittivities. Stiffnesses, piezoelectric constants, strained films and uncompensated vacancies weren't checked against measurements.", "Against denser k-meshes, in one or two doped cells, the semilocal permittivities, stiffnesses and e33 moved by 0.2% at most, and the shears' e by under 2%, but the one k-point splits tetragonal HfO2's two equal principal values by up to 6%.", "In 16 polar cells VASP, along our DFT code's patterns of shifts, differed on average by 2.9% in the ions' part of ε33, 3.7% in e33 and 0.6% in C33.", "In 3 doped hafnias, the standard deviation between two or three quasi-random arrangements was 0 to 2% in the monoclinic phase's mean static permittivity, 1 to 5% in the polar one's, 18 to 39% in the tetragonal one's and 7 to 43% in e33.", "In 5 doped zirconias, the standard deviation between two or three quasi-random arrangements was 0 to 1% in the monoclinic phase's mean static permittivity, 1 to 10% in the polar one's, 2 to 7% in the tetragonal one's and 3 to 32% in e33."], "doubts": ["Some of these results are doubtful; see the notes after them."], "phases": {"polar orthorhombic (Pca2₁)": {"mean_static_permittivity": {"r²SCAN+rVV10": 23.7, "PBEsol": 25.1, "LDA": 22.7}, "static_permittivity_11_22_33": {"r²SCAN+rVV10": [18.3, 26.3, 26.6], "PBEsol": [19.5, 27.9, 27.9], "LDA": [19.1, 25.0, 24.1]}, "mean_optical_permittivity": {"r²SCAN+rVV10": 4.66, "PBEsol": 5.08, "LDA": 5.14}, "e33_C_per_m2": {"r²SCAN+rVV10": -2.19, "LDA": -1.52}, "e31_C_per_m2": {"r²SCAN+rVV10": -3.85, "LDA": -2.34}, "e32_C_per_m2": {"r²SCAN+rVV10": -2.05, "LDA": -1.52}, "e15_C_per_m2": {"r²SCAN+rVV10": -0.67, "LDA": -0.32}, "e24_C_per_m2": {"r²SCAN+rVV10": 0.36, "LDA": 0.89}, "d33_pm_per_V": {"r²SCAN+rVV10": -7.3, "LDA": -2.0}, "d31_pm_per_V": {"r²SCAN+rVV10": -22.1, "LDA": -6.1}, "d32_pm_per_V": {"r²SCAN+rVV10": 0.1, "LDA": -1.3}, "d15_pm_per_V": {"r²SCAN+rVV10": -16.0, "LDA": -4.2}, "d24_pm_per_V": {"r²SCAN+rVV10": -1.4, "LDA": 11.5}, "d33f_pm_per_V": {"r²SCAN+rVV10": -7.02, "LDA": -3.89}, "C11_C22_C33_GPa": {"r²SCAN+rVV10": [210, 373, 353], "LDA": [329, 385, 388]}, "C23_C13_C12_GPa": {"r²SCAN+rVV10": [111, 28, 79], "LDA": [130, 91, 123]}, "C44_C55_C66_GPa": {"r²SCAN+rVV10": [79, 49, 100], "LDA": [77, 75, 115]}, "Hill_bulk_and_shear_moduli_GPa": {"r²SCAN+rVV10": [133, 83], "LDA": [197, 101]}, "gap_eV": {"r²SCAN+rVV10": 4.15, "PBEsol": 3.65, "LDA": 3.56}, "lattice_constants_A": {"r²SCAN+rVV10": [5.274, 4.938, 5.009], "PBEsol": [5.264, 4.942, 5.006], "LDA": [5.18, 4.904, 4.953]}, "no_value": {"r²SCAN": "It relaxed to a structure nearer to the Pbcn phase. It ended 0.10 Å rms from the pure Pbcn phase, with 0 atoms over 0.7 Å from its sites, and 0% of the way to the monoclinic phase.", "PBEsol": "It's unstable against some strain, so nothing that rests on its stiffness is given.", "HSE06": "It relaxed to a structure nearer to the Pbcn phase. It ended 0.11 Å rms from the pure Pbcn phase, with 0 atoms over 0.7 Å from its sites, and 0% of the way to the monoclinic phase."}, "what_explains_them_in_r²SCAN+rVV10": {"volume_per_cation_site_A3": 32.62, "density_g_per_cm3": 9.767, "by_element": {"Al": {"coordination": 5.4, "bond_A": 1.931, "bader_charge_e": 2.6, "mean_born_charge_e": 3.37, "shift_against_O_pm_per_MV_per_cm": 0.6, "shift_against_O_pm_per_percent_of_strain": -0.71}, "Hf": {"coordination": 6.4, "bond_A": 2.11, "bader_charge_e": 2.73, "mean_born_charge_e": 5.2, "shift_against_O_pm_per_MV_per_cm": 0.95, "shift_against_O_pm_per_percent_of_strain": -1.37}, "Ta": {"coordination": 6.1, "bond_A": 2.016, "bader_charge_e": 3.03, "mean_born_charge_e": 6.1, "shift_against_O_pm_per_MV_per_cm": 0.86, "shift_against_O_pm_per_percent_of_strain": -2.2}, "O": {"coordination": 3.1, "bond_A": 2.073, "bader_charge_e": -1.38, "mean_born_charge_e": -2.54}}, "largest_shear_stress_that_the_held_shape_leaves_GPa": 1.0, "anions'_mean_polar_shift_A": 0.213, "effective_polar_frequency_per_cm": 293, "ions'_part_of_the_permittivity_33": {"linear": 21.9, "between fields of ±1 MV/cm": 22.0}, "with_the_ions_clamped": {"e33_C_per_m2": 0.52, "C33_GPa": 470}, "ions'_part_of_e33_C_per_m2": {"linear": -2.71, "between strains of ±0.5%": -2.75}}}, "tetragonal (P4₂/nmc)": {"mean_static_permittivity": {"r²SCAN+rVV10": 24.9, "r²SCAN": 24.8, "PBEsol": 25.4, "LDA": 24.8, "HSE06": 23.5}, "static_permittivity's_principal_values": {"r²SCAN+rVV10": [16.4, 24.2, 34.0], "r²SCAN": [16.3, 23.0, 35.0], "PBEsol": [17.3, 24.3, 34.5], "LDA": [16.9, 25.1, 32.4], "HSE06": [16.0, 21.7, 32.8]}, "mean_optical_permittivity": {"r²SCAN+rVV10": 4.63, "r²SCAN": 4.59, "PBEsol": 5.01, "LDA": 5.05, "HSE06": 4.31}, "Hill_bulk_and_shear_moduli_GPa": {"r²SCAN+rVV10": [177, 56]}, "gap_eV": {"r²SCAN+rVV10": 4.12, "r²SCAN": 4.12, "PBEsol": 3.62, "LDA": 3.62, "HSE06": 5.29}, "lattice_constants_A": {"r²SCAN+rVV10": [5.216, 4.996, 5.031], "r²SCAN": [5.241, 5.011, 5.049], "PBEsol": [5.211, 5.002, 5.038], "LDA": [5.149, 4.959, 4.992], "HSE06": [5.237, 5.015, 5.053]}, "share_of_Hf_and_Zr_with_eight_bonds_of_those_that_vacancies_allow": {"r²SCAN+rVV10": 0.29, "r²SCAN": 0.21, "PBEsol": 0.25, "LDA": 0.29, "HSE06": 0.21}, "what_explains_them_in_r²SCAN+rVV10": {"volume_per_cation_site_A3": 32.77, "density_g_per_cm3": 9.722, "by_element": {"Al": {"coordination": 4.5, "bond_A": 1.856, "bader_charge_e": 2.59, "mean_born_charge_e": 3.29, "shift_against_O_pm_per_MV_per_cm": 0.78}, "Hf": {"coordination": 6.3, "bond_A": 2.109, "bader_charge_e": 2.73, "mean_born_charge_e": 5.12, "shift_against_O_pm_per_MV_per_cm": 1.09}, "Ta": {"coordination": 6.0, "bond_A": 2.012, "bader_charge_e": 3.04, "mean_born_charge_e": 6.09, "shift_against_O_pm_per_MV_per_cm": 0.87}, "O": {"coordination": 2.9, "bond_A": 2.059, "bader_charge_e": -1.37, "mean_born_charge_e": -2.51}}, "largest_shear_stress_that_the_held_shape_leaves_GPa": 2.1, "anions'_mean_tetragonal_shift_along_a_b_c_A": [0.38, 0.0, 0.0], "effective_polar_frequency_per_cm": 279, "ions'_part_of_the_permittivity_33": {"linear": 25.3, "between fields of ±1 MV/cm": 25.4}}}, "monoclinic (P2₁/c)": {"mean_static_permittivity": {"r²SCAN+rVV10": 18.4, "r²SCAN": 19.1, "PBEsol": 19.4, "LDA": 18.4, "HSE06": 18.6}, "static_permittivity's_principal_values": {"r²SCAN+rVV10": [15.4, 19.2, 20.8], "r²SCAN": [16.1, 19.7, 21.5], "PBEsol": [16.1, 20.1, 21.8], "LDA": [15.2, 19.2, 20.7], "HSE06": [16.0, 19.0, 20.7]}, "mean_optical_permittivity": {"r²SCAN+rVV10": 4.58, "r²SCAN": 4.55, "PBEsol": 4.96, "LDA": 4.99, "HSE06": 4.27}, "Hill_bulk_and_shear_moduli_GPa": {"r²SCAN+rVV10": [217, 97]}, "gap_eV": {"r²SCAN+rVV10": 3.89, "r²SCAN": 3.94, "PBEsol": 3.37, "LDA": 3.32, "HSE06": 5.13}, "lattice_constants_A": {"r²SCAN+rVV10": [5.27, 5.037, 5.065], "r²SCAN": [5.292, 5.054, 5.07], "PBEsol": [5.263, 5.038, 5.074], "LDA": [5.208, 4.992, 5.04], "HSE06": [5.291, 5.061, 5.07]}, "what_explains_them_in_r²SCAN+rVV10": {"angles_deg": [90.0, 90.0, 98.4], "volume_per_cation_site_A3": 33.26, "density_g_per_cm3": 9.58, "by_element": {"Al": {"coordination": 5.2, "bond_A": 1.928, "bader_charge_e": 2.6, "mean_born_charge_e": 3.42, "shift_against_O_pm_per_MV_per_cm": 0.76}, "Hf": {"coordination": 6.6, "bond_A": 2.113, "bader_charge_e": 2.72, "mean_born_charge_e": 5.13, "shift_against_O_pm_per_MV_per_cm": 0.53}, "Ta": {"coordination": 6.4, "bond_A": 2.03, "bader_charge_e": 3.03, "mean_born_charge_e": 6.11, "shift_against_O_pm_per_MV_per_cm": 0.46}, "O": {"coordination": 3.2, "bond_A": 2.081, "bader_charge_e": -1.37, "mean_born_charge_e": -2.52}}, "largest_shear_stress_that_the_held_shape_leaves_GPa": 1.0, "effective_polar_frequency_per_cm": 341, "ions'_part_of_the_permittivity_33": {"linear": 14.5, "between fields of ±1 MV/cm": 14.5}}}}, "changes": {"from": "HfO2, stress-free", "the polar phase's mean static permittivity": {"r²SCAN+rVV10": 2.8, "PBEsol": 2.8, "LDA": 1.6, "methods_agree_on_the_sign": "yes"}, "the polar phase's e33, in C/m²": {"r²SCAN+rVV10": -0.79, "LDA": -0.05, "methods_agree_on_the_sign": "yes"}, "the polar phase's d33 with its plane clamped, in pm/V": {"r²SCAN+rVV10": -3.6, "LDA": -0.25, "methods_agree_on_the_sign": "yes"}, "the tetragonal phase's mean static permittivity": {"r²SCAN+rVV10": -54.7, "r²SCAN": -97.3, "PBEsol": -60.0, "LDA": -31.4, "HSE06": -57.8, "methods_agree_on_the_sign": "yes"}, "the monoclinic phase's mean static permittivity": {"r²SCAN+rVV10": 1.1, "r²SCAN": 1.5, "PBEsol": 1.2, "LDA": 0.9, "HSE06": 1.6, "methods_agree_on_the_sign": "yes"}}, "r²SCAN+rVV10_structure_of_the_polar_phase": {"cell_A": [[10.548, 0.0, 0.0], [0.0, 9.877, 0.0], [0.0, 0.0, 10.019]], "fractional_positions": {"Al": "0.9636 0.9970 0.9917; 0.5312 0.7432 0.7241; 0.4721 0.5057 0.4851; 0.1933 0.2258 0.0013", "Hf": "0.9850 0.9899 0.5066; 0.0122 0.7637 0.7576; 0.0171 0.7637 0.2506; 0.9827 0.4927 0.9973; 0.9914 0.4937 0.5029; 0.0166 0.2510 0.7589; 0.0218 0.2496 0.2507; 0.7573 0.9881 0.7525; 0.7709 0.9907 0.2484; 0.7269 0.7595 0.9970; 0.7323 0.7498 0.4986; 0.7733 0.4945 0.2515; 0.7331 0.2552 0.0073; 0.7398 0.2558 0.4999; 0.4834 0.9962 0.9921; 0.4869 0.9845 0.5103; 0.5156 0.7607 0.2525; 0.4846 0.4966 0.9966; 0.5182 0.2635 0.7481; 0.2674 0.9952 0.7552; 0.2718 0.0026 0.2438; 0.2312 0.7615 0.0064; 0.2370 0.7627 0.5054; 0.2390 0.2598 0.5072", "Ta": "0.7684 0.4894 0.7503; 0.5190 0.2655 0.2586; 0.2875 0.5046 0.7437; 0.2693 0.4874 0.2479", "O": "0.8525 0.8553 0.8749; 0.8851 0.8520 0.6274; 0.8640 0.8540 0.3762; 0.8984 0.8666 0.1218; 0.9314 0.5866 0.8192; 0.8181 0.5850 0.5790; 0.9348 0.5945 0.3292; 0.8155 0.5936 0.0720; 0.8530 0.3585 0.8735; 0.8992 0.3590 0.6297; 0.8665 0.3574 0.3778; 0.8970 0.3577 0.1263; 0.9267 0.0882 0.8300; 0.8186 0.0902 0.5798; 0.9301 0.0929 0.3334; 0.8190 0.0907 0.0721; 0.5967 0.8742 0.8678; 0.6344 0.8783 0.6262; 0.6161 0.8981 0.3756; 0.6405 0.8960 0.1226; 0.6836 0.6482 0.8105; 0.5654 0.6420 0.5644; 0.6833 0.6592 0.3183; 0.5651 0.6587 0.0740; 0.6155 0.3982 0.8792; 0.6615 0.3782 0.6416; 0.5985 0.3934 0.3925; 0.6451 0.3916 0.1362; 0.6734 0.1491 0.8387; 0.5753 0.1516 0.5782; 0.6846 0.1681 0.3160; 0.5635 0.1640 0.0855; 0.3429 0.8752 0.8916; 0.3934 0.8455 0.6380; 0.3658 0.8632 0.3792; 0.3961 0.8658 0.1282; 0.4354 0.6129 0.8146; 0.3216 0.5890 0.5699; 0.4296 0.5915 0.3250; 0.3156 0.5898 0.0816; 0.3624 0.3728 0.8660; 0.4065 0.3719 0.6152; 0.3591 0.3596 0.3717; 0.4117 0.3744 0.1413; 0.4326 0.0979 0.8189; 0.3239 0.0913 0.5756; 0.4397 0.1065 0.3281; 0.3132 0.1104 0.0735; 0.0908 0.8859 0.9010; 0.1362 0.8932 0.6387; 0.1128 0.8866 0.3883; 0.1548 0.8758 0.1479; 0.1829 0.6436 0.8235; 0.0717 0.6598 0.5769; 0.1891 0.6453 0.3255; 0.0698 0.6468 0.0809; 0.1030 0.3685 0.9017; 0.1531 0.3962 0.6440; 0.1187 0.3945 0.3801; 0.1667 0.3621 0.1375; 0.1805 0.1523 0.8333; 0.0731 0.1588 0.5796; 0.1814 0.1531 0.3372; 0.0604 0.1324 0.0784"}}, "notes_on_the_results": {"doubts": ["In PBEsol the polar cell would deform if it were wholly free, so its permittivity is only that of a held cell.", "The polar phase's softest strain has a modulus of 35 GPa in r²SCAN+rVV10 and 73 GPa in LDA, so the constants d that involve it are uncertain.", "In every method the tetragonal cell has distorted with the cell's own period, and only 21 to 29% of the Hf and Zr that could have eight bonds keep them. That can halve its permittivity."]}, "run_times": ["one phase's search with PET-MAD, and its r²SCAN+rVV10 relaxations in our DFT code, 6 runs (96 atoms): 309 to 1,281 s each on 8 vCPUs (AMD EPYC).", "r²SCAN+rVV10 relaxations and responses to fields and strains, for 3 phases, in our DFT code (96 atoms): 6,139 s on 16 vCPUs (Intel Xeon).", "the phases relaxed again in r²SCAN, in our DFT code, with steps from PET-MAD (96 atoms): 277 s on 8 vCPUs (AMD EPYC).", "r²SCAN relaxations and responses to fields and strains, for 2 phases, in our DFT code (96 atoms): 1,076 s on 16 vCPUs (AMD EPYC).", "the phases relaxed again in PBEsol, in our DFT code, with steps from PET-MAD (96 atoms): 218 s on 8 vCPUs (AMD EPYC).", "PBEsol relaxations and responses to fields and strains, for 3 phases, in our DFT code (96 atoms): 1,582 s on 16 vCPUs (AMD EPYC).", "the phases relaxed again in LDA, in our DFT code, with steps from PET-MAD (96 atoms): 231 s on 8 vCPUs (AMD EPYC).", "LDA relaxations and responses to fields and strains, for 3 phases, in our DFT code (96 atoms): 1,285 s on 16 vCPUs (AMD EPYC).", "HSE06 relaxations and responses to fields and strains, for 3 phases, in our DFT code (96 atoms): 524 s on one H200."]}